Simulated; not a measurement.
{"series": "The hops that limit the travel of guests with a vacancy of C in rock-salt TaC", "what_changes": "the guest", "about": "These values are gathered from the members' own records, and the series may have further members that aren't given here. A pair of members is compared in the methods that have both. The methods disagree on it if two put it in opposite orders, each by more than any stated margin, and it's otherwise too close to tell if one is within that margin. Signs are counted likewise. A percentage is null where the mean size is within the margin. Agreement between methods doesn't show that they're right.", "quantities": [{"quantity": "the migration volume, in Å³", "methods_and_checks": ["Plane-wave PAW DFT, from supercells' stresses, with each method on its own lattice. This kind missed its check against measurements. The main methods missed five measured migration volumes, all small and four of them in metals, by 93% of their mean size on average, and one in its sign. PBEsol came within 15% on average of ten activation volumes of diffusion in Cu, Ag, Au and Al, but those are mostly the vacancy's formation. Five interstitials' anisotropies at rest in bcc metals came within 4% on average, though four were measured only as one range. No compound or saddle's anisotropy was checked. The k-mesh suits the barrier and the migration volume, in which its error mostly cancels, but is coarse for each state's own relaxation volume and dipole. "], "members": [{"member": "B on a site of C paired with a vacancy of C", "note": "The atom that moves most is B.", "PBEsol": 3.9, "r²SCAN": 3.9, "RPBE": 4.3}, {"member": "N on a site of C paired with a vacancy of C", "note": "The atom that moves most is C.", "PBEsol": 5.9, "r²SCAN": 6.2, "RPBE": 6.5}, {"member": "O on a site of C paired with a vacancy of C", "note": "The atom that moves most is C.", "PBEsol": 5.6, "r²SCAN": 5.7, "RPBE": 6.0}], "agreement": {"margin": 0.7, "all methods": {"on_each_member's_sign": {"agree": 3, "disagree": 0}, "on_each_pair's_order": {"agree": 2, "disagree": 0, "too_close_to_tell": 1}}, "r²SCAN against PBEsol": {"on_each_member's_sign": {"agree": 3, "disagree": 0}, "on_each_pair's_order": {"agree": 2, "disagree": 0, "too_close_to_tell": 1}, "mean_difference": 0.133, "mean_absolute_difference_as_percent_of_the_mean_size": 2.6, "mean_absolute_difference_in_changes_between_members_as_percent_of_their_mean_size": 15.0}, "RPBE against PBEsol": {"on_each_member's_sign": {"agree": 3, "disagree": 0}, "on_each_pair's_order": {"agree": 2, "disagree": 0, "too_close_to_tell": 1}, "mean_difference": 0.467, "mean_absolute_difference_as_percent_of_the_mean_size": 9.1, "mean_absolute_difference_in_changes_between_members_as_percent_of_their_mean_size": 10.0}}}]}